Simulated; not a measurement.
{"formula": "SrTiO3", "space_group": "Pm-3m", "property": "a dopant's or impurity's charge states, levels and formation energy", "of": {"defect": "interstitial Pt"}, "series": ["Guests between the atoms in SrTiO3 (Pm-3m)", "Pt between the atoms in different crystals"], "results": {"r²SCAN": {"method": {"name": "r²SCAN supercell at one k-point, searched from several starting structures in PBEsol, corrected for its size, and set against HSE06's band edges, with the energies of the states that are stable or nearly so from a larger supercell of 130 atoms", "program": "VASP 6.6.1 for the supercells and the alignment of the band edges, and our DFT code for the host's permittivities, gap in HSE06 and competing phases, with our own scripts for the search, the relaxations and the size correction", "known_error": "As it's run here, against 10 measured levels of interstitials (all in Si or Ge), this method was 0.08 eV off on average, or 7% of the gap (18% at worst), where guessing mid-gap is 27% off. Any that it didn't find in the gap (2) count as at its edge. That passed our mark. As it's run here, against 33 measured levels of 4d and 5d metals on a site (21 in Si or Ge), this method was 0.18 eV off on average, or 14% of the gap (35% at worst), and mostly too high, where guessing mid-gap is 26% off. Any that it didn't find in the gap (5) count as at its edge. That passed our mark. The tests of the method as it's run here weren't blind: the calculation, and our rules for which values count, were refined after results on those cases had been seen, though nothing was fitted to them. Formation energies were checked only for 8 interstitial 3d metals in Si, and were 0.43 eV (16%) from measured ones on average, and mostly too low.", "formation_energies": "They are VASP's, all lowered by 0.24 eV, which is our DFT code's difference from it on single points at a charge of +2, each with its own elements. That is because VASP's PAW files here are lighter. At a charge of +4 the shifted energy still lies about 0.12 eV above our DFT code's."}, "values": {"host_band_gap_in_HSE06_eV": 3.33, "stable_charges": [4, 3, 2, 1, 0], "further_charges_may_be_stable": true, "transition_levels": [{"charges": "+4/+3", "above_valence_band_eV": 0.57, "below_conduction_band_eV": 2.76}, {"charges": "+3/+2", "above_valence_band_eV": 0.64, "below_conduction_band_eV": 2.69}, {"charges": "+2/+1", "rests_on": "the carrier's orbital in the distorted cell without it, which avoids self-interaction", "above_valence_band_eV": 3.16, "kind": "electron localised at the defect"}, {"charges": "+1/0", "above_valence_band_eV": null, "below_conduction_band_eV": null}], "formation_energy_with_fermi_level_at_valence_band_top_eV": {"+4": -1.17, "+3": -0.6, "+2": 0.04, "+1": 3.2, "0": null}, "formation_energy_with_fermi_level_in_mid_gap_eV": 3.37, "growth_for_these_energies": {"favours_the_defect": "most", "chemical_potentials_from_elements_at_0_K_eV": {"Pt": 0.0}, "in_equilibrium_with": ["elemental Pt"]}, "unpaired_electrons": {"+4": 2, "+3": 1, "+2": 0, "+1": 1}, "capture_of_a_carrier": {"charge_before": 3, "captures": "electron", "zero_phonon_line_eV": 2.69, "relaxation_energy_eV": 0.84, "mean_phonon_energy_meV": 75, "huang_rhys_factor": 11.2, "classical_barrier_to_nonradiative_capture_eV": 1.01, "emission_peak_if_radiative_eV": 1.85, "emission_width_at_300_K_eV": 0.63}}, "bader_charges": {"method": "Bader's partition of r²SCAN's density in our DFT code, on VASP's structures and spins, in units of e. They are usually much smaller than formal charges.", "by_the_cell's_charge": {"+4": {"guest": 1.08, "nearest_neighbours": [{"element": "O", "count": 4, "mean_charge": -1.06, "in_the_perfect_crystal": -1.32}]}, "+3": {"guest": 0.96, "nearest_neighbours": [{"element": "O", "count": 4, "mean_charge": -1.13, "in_the_perfect_crystal": -1.32}]}, "+2": {"guest": 0.74, "nearest_neighbours": [{"element": "O", "count": 4, "mean_charge": -1.19, "in_the_perfect_crystal": -1.32}]}}}, "second_code": {"method": "Our DFT code repeated the stable states in r²SCAN as single points on VASP's structures and spins, with its own PAW files and its own energies of the elements. It then searched each for a lower electronic state, with the spin free and the atoms held. The structures, the band edges, any change in a larger supercell and any hydrogen-like estimate are taken from the first calculation, so those aren't checked. For a localised carrier only the closed shell at its structure was repeated, since its energy is taken from that.", "levels_above_valence_band": {"(+4/+3)": {"VASP_eV": 0.57, "dft_eV": 0.63, "difference_as_percent_of_the_gap": 1.8}, "(+3/+2)": {"VASP_eV": 0.64, "dft_eV": 0.7, "difference_as_percent_of_the_gap": 1.8}, "(+2/+1)": {"VASP_eV": 3.16, "dft_eV": 3.24, "difference_as_percent_of_the_gap": 2.4}}, "formation_energy_from_the_elements_in_mid_gap": {"VASP_eV": 3.61, "dft_eV": 3.37, "difference_as_percent": -6.7}, "search_by_charge": {"+4": "It found no state more than 0.05 eV lower.", "+3": "It found no state more than 0.05 eV lower.", "+2": "It found no state more than 0.05 eV lower."}}, "g0w0": {"method": "Our DFT code ran G₀W₀ from r²SCAN, without spin–orbit coupling, on the host's own cell, with a k-mesh of 4×4×4, and on the defect's closed shells, with the supercell's 60 sites and one k-point. A closed shell's quasiparticle gives the level with the atoms held, and our own code corrects that for the cell's size, taking its charge as a point. VASP's energy of the relaxation that follows is added where an electron leaves, and subtracted where one arrives. A level that takes several electrons at once is the mean of its steps. These levels weren't converged in the cell's size or checked against measurements, and a d or f level can depend strongly on the functional from which G₀W₀ starts.", "host's_gap_eV": 3.41, "levels": {"(+3/+2)": {"r²SCAN's_level_as_percent_of_HSE06's_gap": 19, "as_percent_of_its_gap": 5, "steps": [{"from_charge": 2, "to_charge": 3, "G₀W₀'s_level_with_the_atoms_held_eV": -0.22, "change_in_a_larger_supercell_eV": -0.02}]}}}}, "HSE06": {"method": {"name": "HSE06 supercell at one k-point, with the atoms relaxed from where r²SCAN left them after a search in PBEsol, and corrected for its size, with r²SCAN's changes of energy in a larger supercell of 130 atoms", "program": "Our DFT code, after the semilocal runs in VASP 6.6.1, with our own scripts for the search, the relaxations and the size correction", "known_error": "As it's run here, against 9 measured levels of interstitials (all in Si or Ge), this method was 0.13 eV off on average, or 12% of the gap (28% at worst), where guessing mid-gap is 26% off. Any that it didn't find in the gap (2) count as at its edge. That missed our pass mark, since it lacked over a fifth of the levels. It gave no value for 1 more. As it's run here, against 33 measured levels of 4d and 5d metals on a site (21 in Si or Ge), this method was 0.12 eV off on average, or 10% of the gap (32% at worst), and mostly too high, where guessing mid-gap is 26% off. Any that it didn't find in the gap (6) count as at its edge. That passed our mark. The tests of the method as it's run here weren't blind: the calculation, and our rules for which values count, were refined after results on those cases had been seen, though nothing was fitted to them."}, "values": {"host_band_gap_eV": 3.33, "stable_charges": [4, 3, 2, 1, 0], "further_charges_may_be_stable": true, "transition_levels": [{"charges": "+4/+3", "above_valence_band_eV": 0.22, "below_conduction_band_eV": 3.12}, {"charges": "+3/+2", "above_valence_band_eV": 0.5, "below_conduction_band_eV": 2.84}, {"charges": "+2/+1", "rests_on": "a hydrogen-like model with r²SCAN's band mass", "above_valence_band_eV": 3.33, "below_conduction_band_eV": 0.0, "kind": "shallow donor"}, {"charges": "+1/0", "above_valence_band_eV": null, "below_conduction_band_eV": null}], "capture_of_a_carrier": {"charge_before": 3, "captures": "electron", "zero_phonon_line_eV": 2.84, "relaxation_energy_eV": 1.02, "mean_phonon_energy_meV": 78, "huang_rhys_factor": 13.1, "classical_barrier_to_nonradiative_capture_eV": 0.81, "emission_peak_if_radiative_eV": 1.82, "emission_width_at_300_K_eV": 0.7}}}, "DD-RSH-CAM": {"method": {"name": "DD-RSH-CAM supercell at one k-point, with the atoms relaxed from where r²SCAN left them after a search in PBEsol, and corrected for its size, with r²SCAN's changes of energy in a larger supercell of 130 atoms", "program": "Our DFT code, after the semilocal runs in VASP 6.6.1, with our own scripts for the search, the relaxations and the size correction", "known_error": "As it's run here, against 9 measured levels of interstitials (all in Si or Ge), this method was 0.23 eV off on average, or 20% of the gap (54% at worst), and mostly too high, where guessing mid-gap is 26% off. Any that it didn't find in the gap (2) count as at its edge. That missed our pass mark, since it lacked over a fifth of the levels. It gave no value for 1 more. As it's run here, against 31 measured levels of 4d and 5d metals on a site (21 in Si or Ge), this method was 0.17 eV off on average, or 13% of the gap (32% at worst), and mostly too high, where guessing mid-gap is 25% off. Any that it didn't find in the gap (6) count as at its edge. That passed our mark. It gave no value for 2 more. The tests of the method as it's run here weren't blind: the calculation, and our rules for which values count, were refined after results on those cases had been seen, though nothing was fitted to them."}, "values": {"host_band_gap_eV": 4.27, "stable_charges": [4, 3, 2, 1, 0], "further_charges_may_be_stable": true, "transition_levels": [{"charges": "+4/+3", "above_valence_band_eV": 0.68, "below_conduction_band_eV": 3.59}, {"charges": "+3/+2", "above_valence_band_eV": 0.89, "below_conduction_band_eV": 3.38}, {"charges": "+2/+1", "above_valence_band_eV": 4.08, "below_conduction_band_eV": 0.19}, {"charges": "+1/0", "above_valence_band_eV": null, "below_conduction_band_eV": null}], "capture_of_a_carrier": {"charge_before": 3, "captures": "electron", "zero_phonon_line_eV": 3.38, "relaxation_energy_eV": 1.1, "mean_phonon_energy_meV": 80, "huang_rhys_factor": 13.8, "classical_barrier_to_nonradiative_capture_eV": 1.19, "emission_peak_if_radiative_eV": 2.29, "emission_width_at_300_K_eV": 0.73}}}}, "formation_energy_from_the_elements_in_mid_gap": {"about": "The guest comes from its element at 0 K, and any atom that it replaces returns to its own, so no compound limits their chemical potentials. The Fermi level is in the middle of HSE06's gap, and each method has its own lowest charge there. The elements have r²SCAN's structures and magnetic orders in each method, but for weak moments and moves worth under 0.05 eV, and any change that r²SCAN found in a larger supercell is added in each. Unless it's noted otherwise, the r²SCAN and rev-vdW-DF2 values are VASP's, shifted by our DFT code's difference from it on single points in r²SCAN. The HSE06 value comes from the same code and supercells as its levels, with no dispersion forces. The rev-vdW-DF2 value comes from single points in VASP on r²SCAN's structures and spins, at each charge within 0.5 eV of the lowest in r²SCAN. HSE06's and rev-vdW-DF2's formation energies haven't been checked against measurements. HSE06's value rests on elemental Pt, and a hybrid is poorly suited to a metal with partly filled d bands. The shift of VASP's values is 0.24 eV downwards.", "r²SCAN": {"program": "VASP, shifted towards our DFT code", "charge": 2, "energy_eV": 3.37}, "HSE06": {"program": "our DFT code", "charge": 2, "energy_eV": 2.98, "by_charge_with_fermi_level_at_valence_band_top_eV": {"+4": -1.06, "+3": -0.84, "+2": -0.35}}, "rev-vdW-DF2": {"program": "VASP, shifted towards our DFT code", "charge": 2, "energy_eV": 3.49}, "agreement": {"on_the_sign": "they agree", "spread_eV": 0.51, "spread_as_percent_of_the_mean_size": 16}}, "explaining_quantities": {"about": "These are for the first supercell, and the charges that came out stable, except those whose energy is only an estimate. Each functional relaxes from the last one's structure, and stops once it's predicted to gain under 8 meV more (16 in r²SCAN, after its first step), so distances may be a few hundredths of an Å off its own minimum, or still the last one's. One k-point can split bonds that should be equal, by as much as 6% for a soft centre in a narrow gap, and so a splitting of that size doesn't show a real distortion. A guest's move off its site may be false too. Orbitals are Kohn–Sham ones at the supercell's one k-point, which misses the band edges, and count from that functional's own valence-band top with no correction for the cell's charge, so they aren't transition levels. The nearest atoms needn't all be bonded.", "host_band_edges_on_r²SCAN's_structure_with_the_mean_potentials_aligned": {"r²SCAN": {"valence_band_top_eV": 0.0, "conduction_band_bottom_eV": 2.24}, "HSE06": {"valence_band_top_eV": -0.7, "conduction_band_bottom_eV": 2.63}}, "r²SCAN": {"moments_and_shares": "within VASP's atomic spheres", "by_charge": {"+4": {"nearest_atoms_Å": {"O": [1.95, 1.95, 1.95, 1.96]}, "largest_move_of_a_host_atom_Å": 0.67, "the_cell's_moment_μB": 2, "moment_on_the_guest_μB": 0.44, "highest_filled_orbital": {"eV": -0.27, "percent_on_the_guest": 28}, "lowest_empty_orbital": {"eV": 0.06, "percent_on_the_guest": 26}}, "+3": {"nearest_atoms_Å": {"O": [1.93, 1.94, 2.03, 2.03]}, "largest_move_of_a_host_atom_Å": 0.67, "the_cell's_moment_μB": 1, "moment_on_the_guest_μB": 0.3, "highest_filled_orbital": {"eV": -0.18, "percent_on_the_guest": 12}, "lowest_empty_orbital": {"eV": 0.21, "percent_on_the_guest": 36}}, "+2": {"no_atom_moved_in_this_functional": true, "nearest_atoms_Å": {"O": [2.02, 2.02, 2.02, 2.03]}, "largest_move_of_a_host_atom_Å": 0.66, "the_cell's_moment_μB": 0, "highest_filled_orbital": {"eV": -0.11, "percent_on_the_guest": 29}, "lowest_empty_orbital": {"eV": 2.6, "percent_on_the_guest": 1}}, "+1": {"nearest_atoms_Å": {"O": [2.07, 2.07, 2.25, 2.26], "Sr": [2.59]}, "largest_move_of_a_host_atom_Å": 0.64, "percent_of_the_trapped_carrier_on_the_guest": 53}}}, "HSE06": {"moments_and_shares": "Hirshfeld's and Voronoi's, in our DFT code", "by_charge": {"+4": {"nearest_atoms_Å": {"O": [1.91, 1.91, 1.91, 1.91]}, "largest_move_of_a_host_atom_Å": 0.68, "the_cell's_moment_μB": 2, "moment_on_the_guest_μB": 0.61, "highest_filled_orbital": {"eV": -0.25, "percent_on_the_guest": 1}, "lowest_empty_orbital": {"eV": 1.07, "percent_on_the_guest": 29}}, "+3": {"nearest_atoms_Å": {"O": [1.91, 1.91, 2.01, 2.01]}, "largest_move_of_a_host_atom_Å": 0.67, "the_cell's_moment_μB": 1, "moment_on_the_guest_μB": 0.39, "highest_filled_orbital": {"eV": -0.18, "percent_on_the_guest": 7}, "lowest_empty_orbital": {"eV": 1.34, "percent_on_the_guest": 37}}, "+2": {"nearest_atoms_Å": {"O": [2.01, 2.01, 2.01, 2.01]}, "largest_move_of_a_host_atom_Å": 0.64, "the_cell's_moment_μB": 0, "highest_filled_orbital": {"eV": -0.1, "percent_on_the_guest": 22}, "lowest_empty_orbital": {"eV": 3.74, "percent_on_the_guest": 1}}}}, "DD-RSH-CAM": {"moments_and_shares": "Hirshfeld's and Voronoi's, in our DFT code", "by_charge": {"+4": {"nearest_atoms_Å": {"O": [1.9, 1.9, 1.94, 1.94]}, "largest_move_of_a_host_atom_Å": 0.69, "the_cell's_moment_μB": 2, "moment_on_the_guest_μB": 0.46, "highest_filled_orbital": {"eV": -0.24, "percent_on_the_guest": 2}, "lowest_empty_orbital": {"eV": 2.12, "percent_on_the_guest": 23}}, "+3": {"nearest_atoms_Å": {"O": [1.9, 1.9, 2.0, 2.0]}, "largest_move_of_a_host_atom_Å": 0.67, "the_cell's_moment_μB": 1, "moment_on_the_guest_μB": 0.39, "highest_filled_orbital": {"eV": -0.2, "percent_on_the_guest": 4}, "lowest_empty_orbital": {"eV": 2.2, "percent_on_the_guest": 37}}, "+2": {"nearest_atoms_Å": {"O": [2.01, 2.01, 2.01, 2.01]}, "largest_move_of_a_host_atom_Å": 0.65, "the_cell's_moment_μB": 0, "highest_filled_orbital": {"eV": -0.14, "percent_on_the_guest": 17}, "lowest_empty_orbital": {"eV": 4.68, "percent_on_the_guest": 1}}, "+1": {"nearest_atoms_Å": {"O": [2.08, 2.08, 2.25, 2.25], "Sr": [2.58, 2.59]}, "largest_move_of_a_host_atom_Å": 0.64, "the_cell's_moment_μB": 1, "moment_on_the_guest_μB": 0.61, "highest_filled_orbital": {"eV": 2.09, "percent_on_the_guest": 46}, "lowest_empty_orbital": {"eV": 4.77, "percent_on_the_guest": 1}}}}}, "structure": {"host": {"relaxed_in": "r²SCAN", "relaxed_by": "our DFT code", "cell": {"a": 3.907}, "sites": [["Sr", "1a", 0, 0, 0], ["Ti", "1b", 0.5, 0.5, 0.5], ["O", "3c", 0, 0.5, 0.5]], "starting_structure": "a measured one from the Crystallography Open Database"}, "defect_in_r²SCAN": {"supercell_vectors_Å": [[3.907, 7.813, 3.907], [3.907, 3.907, -7.813], [-3.907, 7.813, -3.907]], "the_16_nearest_atoms_from_the_guest_by_charge_Å": {"+4": [["O", 0.03, -1.95, 0.01], ["O", -0.03, 1.95, -0.02], ["O", 0.0, 0.0, -1.95], ["O", -0.01, 0.0, 1.96], ["Sr", 2.62, 0.02, 0.01], ["Sr", -2.63, -0.03, -0.03], ["Ti", 0.02, 2.06, 2.05], ["Ti", -0.03, -2.06, -2.07], ["Ti", 0.0, -2.07, 2.07], ["Ti", -0.01, 2.06, -2.09], ["O", 1.95, 1.91, 1.88], ["O", -1.93, 1.91, 1.91], ["O", -1.96, -1.91, -1.89], ["O", 1.92, -1.91, -1.92], ["O", -1.96, -1.94, 1.87], ["O", 1.95, 1.94, -1.88]], "+3": [["O", 0.01, 0.01, -1.93], ["O", 0.0, -0.01, 1.94], ["O", 0.0, 2.03, -0.02], ["O", 0.01, -2.03, 0.01], ["Sr", -2.61, -0.03, -0.03], ["Sr", 2.61, 0.03, 0.01], ["Ti", 0.02, 2.06, 2.01], ["Ti", -0.03, -2.06, -2.02], ["Ti", 0.0, -2.07, 2.03], ["Ti", -0.02, 2.07, -2.04], ["O", -1.93, 1.9, 1.91], ["O", 1.96, 1.89, 1.89], ["O", 1.93, -1.9, -1.92], ["O", -1.96, -1.89, -1.9], ["O", -1.97, -1.95, 1.91], ["O", 1.98, 1.94, -1.92]], "+2": [["O", 0.04, 0.0, -2.02], ["O", -0.03, 2.02, -0.03], ["O", 0.03, -2.02, -0.01], ["O", -0.04, -0.01, 2.03], ["Sr", -2.6, -0.05, -0.07], ["Sr", 2.61, 0.03, 0.01], ["Ti", 0.02, 1.99, 1.98], ["Ti", 0.02, -2.03, 2.0], ["Ti", -0.03, -2.01, -2.04], ["Ti", -0.01, 2.02, -2.05], ["O", 1.97, 1.86, 1.85], ["O", -1.98, -1.87, -1.89], ["O", -1.93, 1.96, 1.93], ["O", 1.98, -1.9, 1.97], ["O", -1.98, -2.01, 1.87], ["O", -1.98, 1.89, -2.02]], "+1": [["O", -0.02, 2.07, 0.0], ["O", 0.03, -2.07, 0.0], ["O", 0.02, 0.0, -2.25], ["O", -0.02, 0.0, 2.26], ["Sr", -2.59, -0.03, -0.04], ["Sr", 2.59, 0.03, 0.04], ["Ti", 0.01, 1.96, 2.0], ["Ti", -0.01, -1.96, -2.0], ["Ti", 0.01, -1.97, 1.99], ["Ti", -0.01, 1.97, -2.0], ["O", -1.97, -1.87, -1.89], ["O", 1.98, 1.87, 1.88], ["O", -1.93, 1.94, 1.94], ["O", 1.94, -1.93, -1.94], ["O", -1.97, -1.98, 1.88], ["O", -1.97, 1.89, -1.98]]}}}, "notes": {"on all the methods": ["The perfect crystal gains by a distortion that a defect or a carrier set off in another calculation, so it is probably unstable at 0 K. These numbers count from the undistorted form, and a state whose cell has taken up that distortion comes out too low.", "Charges from +4 to +2 were calculated, and +1 only with a trapped electron, in a supercell of 60 atoms whose images lie 9.6 Å apart. There, at one mean-value k-point, away from Γ, VASP relaxed 85 defect structures with PBEsol, and then, with r²SCAN, the best at each charge that the defect held. A relaxation stops, often at its first step in the second functional, once it is predicted to gain under 4 meV more in the first or 8 meV in the second (16 after its first step), and that gain is counted. One that runs out of steps may have up to 50 meV left. The size correction (after Kumagai and Oba) uses a static permittivity taken as over 200. In our DFT code's perturbation theory with r²SCAN a polar vibration is imaginary, at 91i cm⁻¹, so the crystal has no static permittivity of its own, and that vibration is taken as real and very soft. Of the structures in PBEsol, 72 began from random places, at charges of +4, +3 and +2. An earlier best structure at each such charge was also relaxed further in PBEsol, towards a tolerance of 0.2 meV. Where PBEsol left other forms near the best there, the lowest few were relaxed in r²SCAN too. That stage found no clearly lower state that is counted.", "Only its likeliest places and some random ones were calculated, so a lower one may have been missed.", "A guest that takes a host atom's site, and leaves that atom between the others, can count as this defect too, but the search often misses such forms. The values aren't compared with those of the two as separate defects, which may cost less.", "Only the nearest neighbours are listed, so longer bonds may be left out.", "Every value leaves out spin–orbit coupling, which in r²SCAN narrows the host's gap by 0.02 eV (1%). It is strong in the 5d shell of Pt, so any level or spin that involves that shell is less sure.", "The host was relaxed with its symmetry kept. On a coarser k-mesh that both codes took, VASP's gap with the supercell's PAW files differs from our DFT code's in HSE06 by −0.077 eV (−2.3%), and in DD-RSH-CAM by −0.089 eV (−2.1%). The conduction-band bottom is set by our DFT code's gap, so depths below it from VASP's cells would change by as much against VASP's own.", "DD-RSH-CAM's share of exact exchange comes from the electronic permittivity in r²SCAN, and wasn't made self-consistent. Fitted to the screening in the random-phase approximation on r²SCAN's bands, its inverse range is 1.43 Å⁻¹.", "The search can still miss a lower structure. In 91 settled defects of a random sample, twelve further random starting structures at each charge that they held lowered the least energy at some Fermi level by over 0.1 eV in 11, in r²SCAN's first supercell. The median of those falls was 0.4 eV (17% of the gap), and the largest 1.9 eV. Counting unstable charges too, 27 of 424 states fell by over 0.1 eV. This record's search had one more round than was tested there, and how often that still misses a structure wasn't measured.", "To scale any error here, 0.1 eV is 3% of this crystal's gap in HSE06. The tests and other runs of ours that the methods' notes cite mostly used earlier builds of the programs."], "on r²SCAN": ["Aligned by the mean electrostatic potential, HSE06's valence-band top lies 0.70 eV below r²SCAN's, and its conduction-band bottom 0.39 eV above r²SCAN's, whose gap is 2.24 eV with the supercell's settings. Unless it is said below, a deep level stays put while those edges move, so its depth changes by that edge's shift.", "With r²SCAN, VASP also relaxed the states that are stable or nearly so in a larger supercell, of 130 atoms whose images lie 12.4 Å apart, and corrected them likewise. That changed their energies by +0.01 eV at +4, −0.03 eV at +3, −0.05 eV at +2 and −0.07 eV at +1 with the electron trapped. The results include those changes, while the structures and the relaxation that follows a capture are the first cell's. Any other charge takes the change of the nearest one that was repeated without a trapped carrier. Counting from the valence-band top, the first cell alone gave (+4/+3) at 0.60 eV; (+3/+2) at 0.66 eV; (+2/+1) at 3.17 eV; (+1/0) not settled.", "At the level (+2/+1) the electron is localised on a single Pt (one with 4 O neighbours). Its energy is taken from the orbital that it fills, in the distorted cell with that orbital empty, since r²SCAN would spread it out, and moves with the conduction-band bottom from r²SCAN to HSE06. The level (+1/0) isn't given: a further electron may well be held like the one before it, but this method can't show how deeply. It isn't known whether the defect can turn negative.", "At a charge of +4, with two unpaired electrons and 66% of the atoms' spin on one Pt and four O, it has 4 O at 1.95 Å. At a charge of +3, with one unpaired electron and 76% of the atoms' spin on one Pt and two O, it has 4 O at 1.93 to 2.03 Å. At a charge of +2, it has 4 O at 2.02 Å. At a charge of +1 the defect has the localised electron. 53% of its orbital is on one Pt, with 28% in all on two O nearby. The Pt's 4 bonds to O, of 2.02 Å, lengthen by between 0.05 and 0.23 Å.", "At a charge of +3 the defect can capture an electron from the conduction-band bottom, which frees 2.69 eV. The atoms then move, by 1.8 amu^½ Å in mass-weighted distance, and give 0.84 eV to phonons, so the emission peaks at 1.85 eV. Of that relaxation, 0.39 eV is the correction for the cell's size, mostly for the ions' polarisation beyond it. The motion and its forces are only those within the cell. By the forces that set off that motion, the phonons' mean energy is 75 meV, and so the Huang–Rhys factor is 11. That makes the band 0.59 eV wide at half its height in the cold, and 0.63 eV at 300 K. The two states' parabolas cross 1.0 eV up, which is the classical barrier to capture without light. Any error in HSE06's gap passes into these energies. Stiff modes rule the phonons' mean energy, so the Huang–Rhys factor is a lower bound. This isn't the light of a transition within Pt's own d or f shells, which wasn't calculated. In our tests of an earlier version of this method in GaN, emission peaks were 0.15 to 0.9 eV too low, or 4 to 26% of its gap.", "Where Pt has a partly filled d or f shell, its levels are less sure, since r²SCAN misplaces such a shell.", "These numbers aren't settled, and are only for information. With the Fermi level at the valence-band top, the formation energy came out at 6.53 eV or less at a charge of 0. A bound isn't a run's energy, but that of the next charge with a weakly bound carrier added.", "With the Fermi level less than 0.29 eV above the valence-band top its energy is below zero, so it would form until it had pushed the Fermi level back.", "The level (+4/+3) lies inside r²SCAN's own valence band, and would leave the gap if it moved with that edge to HSE06's. The level (+3/+2) lies inside r²SCAN's own valence band, and would leave the gap if it moved with that edge to HSE06's. The charge +3 is stable by only 0.04 eV, which is within this method's error, so it may not be stable at all. In such a compound of Ti, HSE06's gap may be too wide as well as too narrow, and the levels' depths err with it. The edges' error also passes into the formation energies of charged states, and of those with a shallow or localised carrier.", "The chemical potentials rest on energies at 0 K in r²SCAN, by our DFT code, of the elements, the host and any competing phases, each relaxed within its symmetry and searched for lower magnetic states in small cells. Those phases were picked from lists of known and predicted crystals by earlier calculations and learned potentials' estimates, so one may have been missed. Unmeasured cells that seem to be only the host with a little of the guest weren't counted.", "No charge more positive than +4 was calculated, though it may reach one, so a level may be missing, and the formation energy too high."], "on HSE06": ["Our DFT code then relaxed the perfect cell and four of the defect's structures in HSE06, on the same lattice. The perfect cell's atoms hardly moved. The valence-band top is the perfect cell's highest level, moved by HSE06's step from its k-point to the true top, and the gap of 3.3 eV is HSE06's by our DFT code.", "At each structure's end our DFT code searched for a lower electronic state, with the net spin free. The atoms were held in that search, so it can miss a state that is lower only once they have moved. For the states that count it found none more than 0.03 eV lower.", "With r²SCAN, VASP also relaxed the states that are stable or nearly so in a larger supercell, of 130 atoms whose images lie 12.4 Å apart, and corrected them likewise. That changed their energies by +0.01 eV at +4, −0.03 eV at +3, −0.05 eV at +2 and −0.07 eV at +1. HSE06 wasn't run in that cell, and its energies at those charges are given the same changes. Any other charge takes the change of the nearest one that was repeated without a trapped carrier. Where its own electron is spread and not trapped, that state takes the change of the one without it.", "As the Fermi level rises through the gap, the defect's charge goes from +4 to +3, then +2, then +1, then 0. (+4/+3) lies 0.22 eV above the valence-band top and 3.12 eV below the conduction-band bottom. (+3/+2) lies 0.50 eV above the valence-band top and 2.84 eV below the conduction-band bottom. (+2/+1) is shallow: no deeper state of its electron was found, and a hydrogen-like model with a calculated band mass of 0.89 free-electron masses binds it by under 0.01 eV. (+1/0) isn't settled: at a charge of 0, its electron might trap itself in so polar a crystal, and no distortion that would trap it was calculated. It isn't known whether the defect can turn negative.", "Counting from the valence-band top, the study from r²SCAN's energies, in the same gap, has (+4/+3) at 0.57 eV; (+3/+2) at 0.64 eV; (+2/+1) at 3.16 eV; (+1/0) not settled. That study's energy at a charge of +1 isn't plain r²SCAN's, whose self-interaction tends to spread a carrier. The trapped electron's energy is taken from its orbital, as calculated in the same structure without that carrier.", "At a charge of +4, with two unpaired electrons and 85% of the atoms' spin on one Pt and four O, it has 4 O at 1.91 Å. At a charge of +3, with one unpaired electron and 90% of the atoms' spin on one Pt and two O, it has 4 O at 1.91 to 2.01 Å. At a charge of +2, it has 4 O at 2.01 Å.", "The defect's own relaxation in HSE06 gained 0.15 eV at +4, 0.07 eV at +3, 0.05 eV at +2 and 0.02 eV at +1.", "At a charge of +3 the defect can capture an electron from the conduction-band bottom, which frees 2.84 eV. The atoms then move, by 1.4 amu^½ Å in mass-weighted distance, and give 1.02 eV to phonons, so the emission peaks at 1.82 eV. Of that relaxation, 0.41 eV is the correction for the cell's size, mostly for the ions' polarisation beyond it. The motion and its forces are only those within the cell. By the forces that set off that motion, the phonons' mean energy is 78 meV, and so the Huang–Rhys factor is 13. That makes the band 0.66 eV wide at half its height in the cold, and 0.70 eV at 300 K. The two states' parabolas cross 0.81 eV up, which is the classical barrier to capture without light. Any error in HSE06's gap passes into these energies. Stiff modes rule the phonons' mean energy, so the Huang–Rhys factor is a lower bound. This isn't the light of a transition within Pt's own d or f shells, which wasn't calculated. This hybrid's light, as it's calculated here, wasn't checked against measurement.", "Where Pt has a partly filled d or f shell, its levels are less sure, since its starting structures and spins come from semilocal functionals, and a hybrid too can misplace such a shell. That near the valence-band top, and at so high a charge, (+4/+3) may not lie in the gap at all, given the error of the correction for the cell's size.", "A shallow level's depth isn't the hybrid's own, since the model takes the mass and permittivity that the study in r²SCAN used. In such a compound of Ti, HSE06's gap may be too wide as well as too narrow, and the levels' depths err with it."], "on DD-RSH-CAM": ["Our DFT code then relaxed the perfect cell and four of the defect's structures in DD-RSH-CAM, on the same lattice. The perfect cell's atoms hardly moved. The valence-band top is the perfect cell's highest level, moved by DD-RSH-CAM's step from its k-point to the true top, and the gap of 4.3 eV is DD-RSH-CAM's by our DFT code. DD-RSH-CAM's share of exact exchange falls from 100% at short range to 18% at long range, which is the inverse of the crystal's electronic permittivity, and is half way between at 0.3 Å. Where a band edge is made of d levels whose shell isn't full, DD-RSH-CAM's gap can be far too wide: by 1 to 3 eV in the monoxides from MnO to NiO (Liu et al., 2020, J. Phys.: Condens. Matter 32, 015502). In our tests it is 0.7 eV too wide in TiO₂, whose shell is empty, and in LiCoO₂, whose cobalt has no moment, it is 6.5 eV where HSE06 gives 4.2.", "At each structure's end our DFT code searched for a lower electronic state, with the net spin free. The atoms were held in that search, so it can miss a state that is lower only once they have moved. For the states that count it found none more than 0.03 eV lower.", "With r²SCAN, VASP also relaxed the states that are stable or nearly so in a larger supercell, of 130 atoms whose images lie 12.4 Å apart, and corrected them likewise. That changed their energies by +0.01 eV at +4, −0.03 eV at +3, −0.05 eV at +2 and −0.07 eV at +1. DD-RSH-CAM wasn't run in that cell, and its energies at those charges are given the same changes. Any other charge takes the change of the nearest one that was repeated without a trapped carrier. Where its own electron is spread and not trapped, that state takes the change of the one without it.", "As the Fermi level rises through the gap, the defect's charge goes from +4 to +3, then +2, then +1, then 0. (+4/+3) lies 0.68 eV above the valence-band top and 3.59 eV below the conduction-band bottom. (+3/+2) lies 0.89 eV above the valence-band top and 3.38 eV below the conduction-band bottom. (+2/+1) lies 4.08 eV above the valence-band top and 0.19 eV below the conduction-band bottom. (+1/0) isn't settled: at a charge of 0, a further electron may well be held like the one before it, but this method can't show by how much. It isn't known whether the defect can turn negative.", "Counting from the valence-band top, the study from r²SCAN's energies, in HSE06's gap of 3.3 eV, has (+4/+3) at 0.57 eV; (+3/+2) at 0.64 eV; (+2/+1) at 3.16 eV; (+1/0) not settled. That puts (+4/+3) 2.76 eV, (+3/+2) 2.69 eV and (+2/+1) 0.17 eV below HSE06's conduction-band bottom. That study's energy at a charge of +1 isn't plain r²SCAN's, whose self-interaction tends to spread a carrier. The trapped electron's energy is taken from its orbital, as calculated in the same structure without that carrier.", "At a charge of +4, with two unpaired electrons and 75% of the atoms' spin on two O and one Pt, it has 4 O at 1.90 to 1.94 Å. At a charge of +3, with one unpaired electron and 90% of the atoms' spin on one Pt and two O, it has 4 O at 1.90 to 2.00 Å. At a charge of +2, it has 4 O at 2.01 Å. At a charge of +1, with one unpaired electron and 55% of the atoms' spin on one Pt, it has 4 O at 2.08 to 2.25 Å.", "The defect's own relaxation in DD-RSH-CAM gained 0.31 eV at +4, 0.12 eV at +3, 0.10 eV at +2 and 0.05 eV at +1.", "At a charge of +3 the defect can capture an electron from the conduction-band bottom, which frees 3.38 eV. The atoms then move, by 1.3 amu^½ Å in mass-weighted distance, and give 1.10 eV to phonons, so the emission peaks at 2.29 eV. Of that relaxation, 0.43 eV is the correction for the cell's size, mostly for the ions' polarisation beyond it. The motion and its forces are only those within the cell. By the forces that set off that motion, the phonons' mean energy is 80 meV, and so the Huang–Rhys factor is 14. That makes the band 0.70 eV wide at half its height in the cold, and 0.73 eV at 300 K. The two states' parabolas cross 1.2 eV up, which is the classical barrier to capture without light. Any error in DD-RSH-CAM's gap passes into these energies. Stiff modes rule the phonons' mean energy, so the Huang–Rhys factor is a lower bound. This isn't the light of a transition within Pt's own d or f shells, which wasn't calculated. This hybrid's light, as it's calculated here, wasn't checked against measurement.", "Where Pt has a partly filled d or f shell, its levels are less sure, since its starting structures and spins come from semilocal functionals, and a hybrid too can misplace such a shell.", "The charge +3 is stable by only 0.10 eV, which is within this method's error, so it may not be stable at all.", "The search can miss holes that are trapped on separate anions, and the hybrid was given a further start for them only where its notes say so, on one choice of atoms. So a state with several holes may lie lower than any here, by some tenths of an eV or more, which would move or add levels on the valence band's side.", "No charge more positive than +4 was calculated, though it may reach one, so a level may be missing, and the formation energy too high."]}, "run_times": ["HSE06 single point, with a search for lower states, in our DFT code, 2 runs (60 to 61 atoms): 106 to 207 s each on 8 vCPUs (AMD EPYC).", "HSE06 relaxation, with a search for lower states, in our DFT code, 5 runs (60 to 61 atoms): 83 to 3,149 s each on 8 vCPUs (AMD EPYC, Intel Xeon).", "HSE06 band edges of the host in our DFT code (5 atoms): 6 s on 16 vCPUs (AMD EPYC).", "DD-RSH-CAM single point, with a search for lower states, in our DFT code, 2 runs (60 to 61 atoms): 220 to 386 s each on 8 vCPUs (AMD EPYC).", "DD-RSH-CAM relaxation, with a search for lower states, in our DFT code, 6 runs (60 to 61 atoms): 120 to 6,063 s each on 8 vCPUs (AMD EPYC, Intel Xeon).", "DD-RSH-CAM band edges of the host in our DFT code (5 atoms): 7 s on 16 vCPUs (AMD EPYC).", "HSE06 single point of a reference in our DFT code (1 atoms): 17 s on 8 vCPUs (AMD EPYC).", "r²SCAN single point, with a search for lower states, in our DFT code, 5 runs (60 to 61 atoms): 42 to 217 s each on 8 vCPUs (AMD EPYC, Intel Xeon).", "r²SCAN single point of a reference in our DFT code (1 atoms): 3 s on 8 vCPUs (AMD EPYC).", "G₀W₀ of the host in our DFT code (5 atoms): 18 s on 16 vCPUs (Intel Xeon).", "G₀W₀ of a doped supercell in our DFT code (61 atoms): 39 s on 16 vCPUs (AMD EPYC)."]}